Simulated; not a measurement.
{"case": "In in place of Ge or Si at the interface of PtSi(110) on Si₀.₅Ge₀.₅(111)", "method": "The results below are calculated by density functional theory, and not measured. Each follows the name of its functional. The learned potential PET-MAD relaxed 364 starting structures. From its lowest, undistorted sites and displacements of the best, r²SCAN in our DFT code (PAW, 500 eV, Gaussian smearing of 0.1 eV) relaxed 30 to 0.02 eV/Å on a shifted 3×2 k-mesh, and gave the listed sites' values on 6×4. The slab has a dipole correction. Its two ends are held, at the distance that PET-MAD's relaxation or else the clean cell gave, unless r²SCAN's stress across it was over 0.3 GPa and so reset that. HSE06, also in our DFT code, ran on the whole cell at r²SCAN's structures. Its value is its difference from r²SCAN on 3×2, added to r²SCAN's. Taking that on 2×1 instead moves the energies and shifts that are given by up to 0.08 eV. For 2 of HSE06's sites our DFT code warned that a state with a gap or unpaired electrons might lie lower, which wasn't pursued. Band edges are the bulk crystal's in the same functional, placed in the cell by the potential at its atoms. For the lower density, only each region's lowest site, and any undistorted rival of a distorted one, were relaxed again by r²SCAN in a wider cell, with spin where they had it and values on 3×3. The meshes leave a change of under about 0.03 eV between the densities unresolved. A site has spin only where a moment is given. Nothing has spin–orbit coupling.", "check_against_measurements": "This method failed its check against measurements: r²SCAN missed 14 segregation and partition energies at silicides and germanides by 0.46 eV (root mean square), against 0.28 eV for guessing zero, though nearly all of those rest on one study each and about half weren't at equilibrium. Its shifts at the lowest site missed 22 measured changes in the effective barrier, mostly at unknown densities of dopant, by 0.26 eV, against 0.29 eV for guessing no change, and had the right sign for only 11 of the 15 that were 0.1 eV or more. No measurement tested the segregation energy from the semiconductor's interior, which site is lowest, the barriers themselves, or any value in HSE06 or at the lower density.", "numerical_checks": "In 24 cases at contacts, r²SCAN single points in VASP came within 0.08 eV of our DFT code's for one segregation energy each and any shift, and a finer k-mesh moved those by up to 0.04 eV. A longer search found no lower site for that energy but for a form of Se in Si that only a dense sheet can take. A slab thinner by a fifth moved four dopants' energies at one contact by up to 0.07 eV from the semiconductor's interior and 0.13 eV from the metal's.", "limits": "This is one ordered interface at 0 K, with one dopant atom in each cell. It has no steps, dislocations, vacancies, clusters or second phases, which can dominate a real sample, and nothing tests whether so much of the dopant would dissolve.", "interface": "Calculated figures here are r²SCAN's, unless another method is named. PtSi (MnP type, space group Pnma, with a = 5.61, b = 3.61 and c = 5.95 Å before straining) is laid with its (110) face on Si₀.₅Ge₀.₅(111), and its [0 0 1] direction along the semiconductor's [0 1 −1]. The semiconductor has r²SCAN's own lattice, and the contact is strained to fit it, by −1.0% along that direction and +1.8% across it. This orientation was picked because it fits a small cell, and needn't be the one in which a real film grows. The SiGe is an ordered stand-in for the random alloy, in which every atom has two Si and two Ge neighbours. The Si₀.₅Ge₀.₅ ends in a plane of 3 Ge and 3 Si. The next plane has 3 Si, and the one over it 2 Pt and 1 Si. At the interface, 3 Si lie off the contact's own sites, and are counted with it. The bonds from the semiconductor to the contact, up to 1.2 times the sum of the covalent radii, are 2 Ge–Si of 2.42 to 2.43 Å, 2 Si–Si of 2.32 to 2.33 Å, 1 Si–Pt of 2.40 Å and 1 Ge–Pt of 2.54 Å. The slab has 30 Å of the semiconductor under 16 Å of the contact. The contact's far face is held on the strained crystal's sites, and is bare. Hydrogen closes every bond of the semiconductor's far face. In r²SCAN the Fermi level lies in or close to the valence band, so carriers bend the bands, by 0.10 eV between a depth of 8 Å and where the barrier is read. The learned potential PET-MAD searched over where each crystal ends and how the two lie, with single atoms of Pt and Si added or removed, and r²SCAN relaxed 10 of its lowest structures. The lowest of those was taken. Short anneals with that potential then found no lower arrangement of the same atoms. The search may have missed a lower structure, and kept only abrupt ones, so any mixing or further reaction of the two crystals is left out. The structure wasn't compared with a measured one.", "definitions": "The segregation energy is that of the cell with In on the lowest site found at the interface, less that with it on the lowest found in one side's interior, both in place of Ge or Si. It is negative where the dopant prefers the interface, which reaches from about 4.7 Å under the boundary to 3.7 Å over it. The boundary is the height at which Si₀.₅Ge₀.₅, below, meets PtSi. The energies in sites count from that lowest site at the interface. Every cell is neutral and has one dopant, so in an interior too the dopants form a sheet. Its carriers can pass to the other side, 1 to 2 nm away, so that reference isn't a bulk crystal's at a set Fermi level. The shift is the doped cell's barrier for electrons less the clean cell's, from the electrostatic potential at the deep atoms of each side, so that it includes any band bending in the first 1 to 2 nm. The barrier for holes changes by as much the other way. A barrier lies between the Fermi level and a band edge of bulk Si₀.₅Ge₀.₅, and is negative where the Fermi level is in that band. In was also tried in place of Pt or as an interstitial, with DFT only where the potential put that near the lowest. Sites that replace different atoms are compared at the chemical potentials that the crystals Si, Ge and PtSi set.", "warnings": ["Some of these results are doubtful; see the notes after them."], "dopant_density_in_1e14_per_cm2": 1.25, "segregation_energy_eV": {"from the interior of Si₀.₅Ge₀.₅": {"r2SCAN": -1.13, "HSE06": -1.25}, "from the interior of PtSi": {"r2SCAN": -0.32, "HSE06": -0.24}}, "electron_barrier_shift_eV": {"r2SCAN": 0.0, "HSE06": -0.01}, "lowest_site_at_the_interface": {"relaxed_in": "r2SCAN", "place": "the third atomic layer of PtSi", "sort": "in place of Si", "height_over_the_boundary_A": 1.9, "neighbours": "5 Pt at 2.60 to 2.94 Å", "replaces_atom": 139, "moved_off_that_site_A": 0.4}, "partition_energy_eV": {"inside PtSi less inside Si₀.₅Ge₀.₅": {"r2SCAN": -0.81, "HSE06": -1.01}}, "barriers_eV": {"r2SCAN": {"clean": {"for electrons": 0.67, "for holes": -0.08}, "doped": {"for electrons": 0.67, "for holes": -0.08}}, "HSE06": {"clean": {"for electrons": 0.99, "for holes": -0.07}, "doped": {"for electrons": 0.98, "for holes": -0.06}}}, "at_a_lower_density_in_r2SCAN": {"dopant_density_in_1e14_per_cm2": 0.63, "segregation_energy_eV": {"from the interior of Si₀.₅Ge₀.₅": -1.23, "from the interior of PtSi": -0.37}, "electron_barrier_shift_eV": -0.01, "neighbours_at_the_interface": "5 Pt at 2.61 to 2.93 Å"}, "over_all_sorts_of_site_in_r2SCAN": {"lowest_sort": {"at the interface": "as an interstitial", "inside Si₀.₅Ge₀.₅": "in place of Si", "inside PtSi": "in place of Si"}, "segregation_energy_eV": {"from the interior of Si₀.₅Ge₀.₅": -1.16, "from the interior of PtSi": -0.35}, "electron_barrier_shift_eV": -0.09}, "sites": [{"relaxed_in": "r2SCAN", "place": "the interior of Si₀.₅Ge₀.₅", "sort": "in place of Ge", "height_over_the_boundary_A": -13.9, "neighbours": "2 Si at 2.53 Å and 2 Ge at 2.56 to 2.58 Å", "replaces_atom": 72, "counts_as_the_interface": false, "energy_eV": {"r2SCAN": 1.16}}, {"relaxed_in": "r2SCAN", "place": "the interior of Si₀.₅Ge₀.₅", "sort": "in place of Si", "height_over_the_boundary_A": -13.9, "neighbours": "2 Si at 2.53 to 2.54 Å and 2 Ge at 2.57 Å", "replaces_atom": 74, "counts_as_the_interface": false, "energy_eV": {"r2SCAN": 1.13, "HSE06": 1.25}}, {"relaxed_in": "r2SCAN", "place": "the sixth atomic layer of Si₀.₅Ge₀.₅", "sort": "in place of Si", "height_over_the_boundary_A": -8.4, "neighbours": "2 Si at 2.54 to 2.56 Å and 2 Ge at 2.58 Å", "replaces_atom": 59, "counts_as_the_interface": false, "energy_eV": {"r2SCAN": 1.08}}, {"relaxed_in": "r2SCAN", "place": "the third atomic layer of Si₀.₅Ge₀.₅", "sort": "in place of Si", "height_over_the_boundary_A": -4.1, "neighbours": "2 Si at 2.57 to 2.58 Å and 2 Ge at 2.58 to 2.60 Å", "replaces_atom": 106, "counts_as_the_interface": true, "energy_eV": {"r2SCAN": 0.86, "HSE06": 0.96}, "electron_barrier_shift_eV": {"r2SCAN": -0.03, "HSE06": -0.07}}, {"relaxed_in": "r2SCAN", "place": "the first atomic layer of Si₀.₅Ge₀.₅", "sort": "in place of Si", "height_over_the_boundary_A": -0.8, "neighbours": "1 Si at 2.60 Å, 2 Ge at 2.63 Å and 1 Pt at 2.66 Å", "replaces_atom": 110, "counts_as_the_interface": true, "energy_eV": {"r2SCAN": 0.7}, "electron_barrier_shift_eV": {"r2SCAN": -0.02}}, {"relaxed_in": "r2SCAN", "place": "the interface", "sort": "as an interstitial", "height_over_the_boundary_A": 0.7, "neighbours": "2 Pt at 2.70 to 2.72 Å and 1 Ge at 2.76 Å", "counts_as_the_interface": true, "energy_eV": {"r2SCAN": -0.03, "HSE06": -0.22}, "electron_barrier_shift_eV": {"r2SCAN": -0.09, "HSE06": -0.24}}, {"relaxed_in": "r2SCAN", "place": "the third atomic layer of PtSi", "sort": "in place of Si", "height_over_the_boundary_A": 1.6, "neighbours": "5 Pt at 2.61 to 2.98 Å and 1 Si at 2.88 Å", "replaces_atom": 130, "counts_as_the_interface": true, "energy_eV": {"r2SCAN": 0.06, "HSE06": -0.05}, "electron_barrier_shift_eV": {"r2SCAN": -0.01, "HSE06": -0.03}}, {"relaxed_in": "r2SCAN", "place": "the third atomic layer of PtSi", "sort": "in place of Si", "height_over_the_boundary_A": 1.8, "neighbours": "2 Si at 2.52 to 2.84 Å and 2 Pt at 2.62 to 2.77 Å", "replaces_atom": 151, "moved_off_that_site_A": 0.8, "counts_as_the_interface": true, "energy_eV": {"r2SCAN": 0.23}, "electron_barrier_shift_eV": {"r2SCAN": -0.01}}, {"relaxed_in": "r2SCAN", "place": "the third atomic layer of PtSi", "sort": "in place of Si", "height_over_the_boundary_A": 1.9, "neighbours": "5 Pt at 2.60 to 2.94 Å", "replaces_atom": 139, "moved_off_that_site_A": 0.4, "counts_as_the_interface": true, "energy_eV": {"r2SCAN": 0.0, "HSE06": 0.0}, "electron_barrier_shift_eV": {"r2SCAN": 0.0, "HSE06": -0.01}}, {"relaxed_in": "r2SCAN", "place": "the fourth atomic layer of PtSi", "sort": "in place of Si", "height_over_the_boundary_A": 3.1, "neighbours": "5 Pt at 2.62 to 2.99 Å and 2 Si at 2.67 to 2.81 Å", "replaces_atom": 150, "counts_as_the_interface": true, "energy_eV": {"r2SCAN": 0.16}, "electron_barrier_shift_eV": {"r2SCAN": -0.01}}, {"relaxed_in": "r2SCAN", "place": "the interior of PtSi", "sort": "in place of Si", "height_over_the_boundary_A": 8.0, "neighbours": "6 Pt at 2.64 to 2.77 Å", "replaces_atom": 188, "counts_as_the_interface": false, "energy_eV": {"r2SCAN": 0.32, "HSE06": 0.24}}, {"relaxed_in": "r2SCAN", "place": "the interior of PtSi", "sort": "in place of Si", "height_over_the_boundary_A": 9.9, "neighbours": "6 Pt at 2.62 to 2.78 Å", "replaces_atom": 194, "counts_as_the_interface": false, "energy_eV": {"r2SCAN": 0.37}}], "change_in_an_electrons_potential_energy": {"about": "In r²SCAN, with the dopant on that lowest site: the median over the other atoms in slices of 4 Å, against the deep atoms of Si₀.₅Ge₀.₅.", "height_over_the_boundary_A": [-30, -26, -22, -18, -14, -10, -6, -2, 2, 6, 10, 14, 16], "eV": [0.0, 0.0, 0.0, 0.0, 0.0, -0.01, -0.02, -0.04, 0.06, 0.03, 0.01, 0.0, 0.0]}, "structures": {"about": "Cartesian positions in Å, both relaxed in r²SCAN. The doped one has the lowest site at the interface, and began from PET-MAD's relaxed structure. Atoms count from 1.", "cell": [[0.0, 6.7959, 0.0], [-11.7709, 0.0, 0.0], [0.0, 0.0, 61.7475]], "boundary_z": 38.76, "held_atoms": [1, 2, 3, 4, 13, 14, 15, 16, 25, 26, 27, 28, 37, 38, 39, 40, 41, 42, 176, 177, 178, 179, 180, 181, 182, 206, 207, 208, 209, 210, 211, 212], "clean": ["Si -7.854 4.576 8.062", "Ge -5.893 3.409 8.769", "Ge -5.893 1.084 8.037", "Si -7.854 6.786 8.863", "Si -7.854 0.024 11.219", "Ge -5.892 5.671 11.993", "Ge -5.892 3.356 11.210", "Si -7.854 2.242 12.037", "Si -7.854 2.278 14.404", "Ge -5.892 1.140 15.196", "Ge -5.892 5.618 14.432", "Si -7.854 4.494 15.240", "Si -3.931 4.576 8.062", "Ge -1.969 3.409 8.769", "Ge -1.969 1.083 8.037", "Si -3.931 6.786 8.863", "Si -3.931 0.023 11.219", "Ge -1.969 5.671 11.993", "Ge -1.969 3.355 11.210", "Si -3.930 2.242 12.037", "Si -3.930 2.278 14.404", "Ge -1.968 1.140 15.195", "Ge -1.968 5.618 14.432", "Si -3.930 4.493 15.240", "Si -0.007 4.576 8.062", "Ge -9.816 3.409 8.769", "Ge -9.816 1.084 8.037", "Si -0.007 6.786 8.863", "Si -0.007 0.023 11.219", "Ge -9.816 5.671 11.993", "Ge -9.816 3.356 11.210", "Si -0.007 2.242 12.037", "Si -0.007 2.278 14.404", "Ge -9.816 1.140 15.196", "Ge -9.816 5.619 14.432", "Si -0.007 4.494 15.240", "H -7.854 4.641 6.569", "H -5.893 1.019 6.500", "H -3.931 4.641 6.569", "H -1.969 1.018 6.500", "H -0.007 4.641 6.569", "H -9.816 1.019 6.500", "Si -7.854 4.532 17.609", "Ge -5.892 3.398 18.405", "Ge -5.892 1.085 17.635", "Si -7.854 6.752 18.439", "Si -7.854 -0.005 20.809", "Ge -5.891 5.659 21.606", "Ge -5.892 3.343 20.844", "Si -7.854 2.213 21.645", "Si -7.854 2.254 24.016", "Ge -5.893 1.121 24.814", "Ge -5.891 5.604 24.044", "Si -7.854 4.477 24.842", "Si -7.853 4.523 27.211", "Ge -5.899 3.386 28.009", "Ge -5.894 1.068 27.252", "Si -7.849 6.736 28.068", "Si -7.845 -0.014 30.446", "Ge -5.898 5.631 31.263", "Ge -5.906 3.335 30.444", "Si -7.850 2.208 31.285", "Si -3.930 4.532 17.609", "Ge -1.968 3.398 18.405", "Ge -1.968 1.084 17.634", "Si -3.930 6.751 18.438", "Si -3.929 -0.006 20.808", "Ge -1.968 5.657 21.607", "Ge -1.968 3.342 20.843", "Si -3.930 2.211 21.644", "Si -3.929 2.250 24.014", "Ge -1.968 1.116 24.816", "Ge -1.967 5.600 24.045", "Si -3.930 4.470 24.843", "Si -3.931 4.507 27.212", "Ge -1.967 3.374 28.006", "Ge -1.969 1.056 27.255", "Si -3.938 6.723 28.051", "Si -3.944 6.757 30.421", "Ge -1.980 5.621 31.206", "Ge -1.966 3.311 30.440", "Si -3.949 2.193 31.212", "Si -0.006 4.532 17.608", "Ge -9.816 3.399 18.405", "Ge -9.816 1.085 17.635", "Si -0.007 6.751 18.438", "Si -0.007 -0.006 20.808", "Ge -9.816 5.660 21.607", "Ge -9.816 3.343 20.844", "Si -0.006 2.211 21.646", "Si -0.006 2.249 24.017", "Ge -9.814 1.121 24.821", "Ge -9.816 5.605 24.045", "Si -0.004 4.470 24.844", "Si -0.003 4.507 27.214", "Ge -9.806 3.387 28.016", "Ge -9.813 1.067 27.263", "Si -0.004 6.722 28.055", "Si -0.003 6.757 30.427", "Ge -9.801 5.650 31.246", "Ge -9.798 3.339 30.454", "Si -11.755 2.190 31.221", "Si -7.850 2.257 33.671", "Ge -5.890 1.097 34.445", "Ge -5.905 5.563 33.723", "Si -7.873 4.464 34.576", "Si -7.914 4.539 36.992", "Ge -5.956 3.350 37.745", "Ge -5.921 1.030 36.895", "Si -7.843 6.758 37.891", "Si -3.959 2.225 33.565", "Ge -1.970 1.114 34.252", "Ge -1.990 5.553 33.642", "Si -3.939 4.395 34.492", "Si -3.932 4.398 36.889", "Ge -1.902 3.322 37.628", "Ge -1.961 1.072 36.637", "Si -3.877 6.669 37.469", "Si -11.741 2.234 33.576", "Ge -9.799 1.128 34.488", "Ge -9.799 5.607 33.693", "Si -0.001 4.449 34.399", "Si -0.008 4.486 36.742", "Ge -9.905 3.436 37.810", "Ge -9.781 1.110 36.959", "Si -0.038 6.722 37.483", "Pt -7.755 0.448 40.244", "Pt -10.556 3.574 40.267", "Si -6.250 2.445 39.964", "Si -9.883 1.358 40.743", "Si -0.754 0.326 39.660", "Pt -11.280 6.346 41.619", "Pt -8.204 2.859 41.761", "Pt -7.699 5.222 43.199", "Pt -10.613 1.952 43.205", "Si -7.028 1.000 42.718", "Si -9.966 6.095 43.669", "Si -0.170 3.830 42.171", "Si -9.011 5.330 40.990", "Si -8.962 3.426 44.146", "Si -1.027 2.683 39.804", "Si -4.226 1.508 40.842", "Si -3.055 6.623 39.643", "Pt -5.420 6.186 41.921", "Pt -2.454 2.870 41.784", "Pt -1.792 5.309 43.193", "Pt -4.739 1.972 43.246", "Si -1.153 0.999 42.650", "Si -4.054 6.104 43.799", "Si -5.930 3.814 42.037", "Si -3.398 5.009 41.252", "Si -3.075 3.454 44.205", "Pt -11.274 4.296 44.752", "Pt -8.361 0.800 44.724", "Pt -7.684 3.235 46.229", "Pt -10.638 6.717 46.215", "Si -7.031 5.805 45.659", "Si -9.972 4.111 46.779", "Si -0.159 1.723 45.207", "Pt -11.282 2.304 47.784", "Pt -8.352 5.669 47.686", "Pt -7.688 1.251 49.242", "Pt -10.631 4.773 49.236", "Si -7.029 3.868 48.692", "Si -9.972 2.131 49.801", "Si -0.178 6.551 48.251", "Si -9.008 1.433 47.203", "Pt -11.297 0.341 50.817", "Pt -8.349 3.678 50.706", "Pt -7.732 6.082 52.184", "Pt -10.649 2.753 52.195", "Si -7.046 1.884 51.743", "Si -10.035 0.145 52.968", "Si -0.156 4.613 51.324", "Si -9.042 6.282 50.208", "Pt -11.305 5.133 53.736", "Pt -8.362 1.652 53.694", "Pt -7.699 4.046 55.206", "Pt -10.642 0.730 55.248", "Si -7.050 6.643 54.684", "Si -0.183 2.535 54.258", "Si -9.011 4.249 53.172", "Pt -5.366 4.285 44.810", "Pt -2.452 0.822 44.763", "Pt -1.763 3.233 46.230", "Pt -4.768 6.756 46.216", "Si -1.122 5.810 45.688", "Si -4.068 4.094 46.810", "Si -6.085 1.747 45.236", "Pt -5.401 2.305 47.809", "Pt -2.479 5.678 47.696", "Pt -1.798 1.253 49.238", "Pt -4.749 4.767 49.237", "Si -1.133 3.873 48.690", "Si -4.081 2.125 49.811", "Si -6.065 6.549 48.261", "Si -3.110 1.440 47.202", "Pt -5.411 0.345 50.816", "Pt -2.456 3.672 50.703", "Pt -1.849 6.078 52.180", "Pt -4.766 2.759 52.197", "Si -1.157 1.880 51.747", "Si -4.148 0.144 52.966", "Si -6.045 4.616 51.324", "Si -3.156 6.281 50.203", "Pt -5.419 5.133 53.736", "Pt -2.477 1.652 53.694", "Pt -1.814 4.046 55.206", "Pt -4.756 0.730 55.248", "Si -1.165 6.643 54.684", "Si -6.068 2.535 54.258", "Si -3.125 4.249 53.172"], "doped": ["Si -7.854 4.576 8.018", "Ge -5.893 3.409 8.725", "Ge -5.892 1.084 7.993", "Si -7.854 6.786 8.819", "Si -7.853 0.026 11.175", "Ge -5.891 5.674 11.948", "Ge -5.891 3.358 11.165", "Si -7.852 2.245 11.992", "Si -7.851 2.283 14.358", "Ge -5.889 1.145 15.149", "Ge -5.889 5.623 14.386", "Si -7.851 4.499 15.193", "Si -3.931 4.576 8.018", "Ge -1.969 3.409 8.725", "Ge -1.969 1.083 7.993", "Si -3.931 6.786 8.819", "Si -3.929 0.026 11.175", "Ge -1.967 5.673 11.948", "Ge -1.967 3.358 11.165", "Si -3.929 2.245 11.991", "Si -3.927 2.283 14.358", "Ge -1.965 1.145 15.148", "Ge -1.965 5.623 14.385", "Si -3.927 4.499 15.193", "Si -0.007 4.576 8.018", "Ge -9.816 3.409 8.725", "Ge -9.816 1.084 7.993", "Si -0.007 6.786 8.819", "Si -0.005 0.026 11.175", "Ge -9.814 5.674 11.948", "Ge -9.814 3.358 11.165", "Si -0.005 2.245 11.991", "Si -0.004 2.283 14.358", "Ge -9.813 1.145 15.149", "Ge -9.813 5.624 14.386", "Si -0.003 4.499 15.192", "H -7.854 4.641 6.524", "H -5.893 1.019 6.456", "H -3.931 4.641 6.524", "H -1.969 1.018 6.456", "H -0.007 4.641 6.524", "H -9.816 1.019 6.456", "Si -7.849 4.539 17.561", "Ge -5.887 3.406 18.356", "Ge -5.887 1.092 17.587", "Si -7.849 6.760 18.390", "Si -7.848 0.005 20.759", "Ge -5.885 5.669 21.555", "Ge -5.886 3.353 20.794", "Si -7.848 2.223 21.595", "Si -7.847 2.266 23.965", "Ge -5.885 1.134 24.762", "Ge -5.883 5.616 23.992", "Si -7.846 4.489 24.791", "Si -7.844 4.536 27.159", "Ge -5.890 3.401 27.957", "Ge -5.885 1.082 27.200", "Si -7.841 6.750 28.015", "Si -7.837 0.002 30.394", "Ge -5.888 5.649 31.207", "Ge -5.895 3.351 30.392", "Si -7.840 2.224 31.233", "Si -3.926 4.539 17.560", "Ge -1.963 3.406 18.356", "Ge -1.964 1.092 17.586", "Si -3.925 6.759 18.389", "Si -3.923 0.004 20.758", "Ge -1.962 5.667 21.556", "Ge -1.962 3.351 20.794", "Si -3.923 2.221 21.593", "Si -3.922 2.261 23.963", "Ge -1.961 1.128 24.763", "Ge -1.960 5.611 23.993", "Si -3.923 4.482 24.791", "Si -3.923 4.521 27.159", "Ge -1.957 3.389 27.950", "Ge -1.960 1.070 27.202", "Si -3.928 6.737 27.997", "Si -3.933 6.774 30.366", "Ge -1.968 5.638 31.147", "Ge -1.953 3.328 30.382", "Si -3.934 2.210 31.154", "Si -0.002 4.539 17.560", "Ge -9.811 3.406 18.356", "Ge -9.811 1.092 17.587", "Si -0.002 6.759 18.389", "Si -0.001 0.004 20.758", "Ge -9.809 5.670 21.556", "Ge -9.810 3.353 20.794", "Si 0.000 2.221 21.595", "Si 0.002 2.261 23.966", "Ge -9.806 1.133 24.768", "Ge -9.808 5.617 23.993", "Si 0.004 4.482 24.792", "Si 0.007 4.522 27.160", "Ge -9.797 3.401 27.962", "Ge -9.803 1.081 27.209", "Si 0.006 6.737 28.001", "Si 0.009 6.775 30.372", "Ge -9.793 5.663 31.190", "Ge -9.788 3.353 30.399", "Si -11.745 2.208 31.168", "Si -7.839 2.273 33.619", "Ge -5.869 1.122 34.383", "Ge -5.894 5.585 33.666", "Si -7.862 4.482 34.520", "Si -7.904 4.566 36.936", "Ge -5.927 3.399 37.684", "Ge -5.881 1.074 36.830", "Si -7.807 6.810 37.801", "Si -3.939 2.246 33.506", "Ge -1.955 1.130 34.205", "Ge -1.975 5.574 33.581", "Si -3.925 4.420 34.424", "Si -3.916 4.431 36.814", "Ge -1.913 3.335 37.583", "Ge -1.941 1.090 36.592", "Si -3.856 6.691 37.425", "Si -11.732 2.253 33.523", "Ge -9.792 1.139 34.425", "Ge -9.792 5.618 33.637", "Si 0.005 4.466 34.355", "Si -0.012 4.502 36.702", "Ge -9.906 3.431 37.740", "Ge -9.780 1.111 36.891", "Si -0.036 6.731 37.466", "Pt -7.667 0.710 40.083", "Pt -10.643 3.373 40.155", "Si -6.146 2.591 39.946", "Si -9.850 1.285 40.767", "Si -0.761 0.290 39.659", "Pt -11.331 6.375 41.669", "Pt -8.202 2.831 41.814", "Pt -7.661 5.208 43.295", "Pt -10.647 2.020 43.134", "Si -7.026 0.967 42.688", "Si -9.956 6.054 43.660", "Si -0.153 3.916 42.077", "In -8.845 5.247 40.608", "Si -8.966 3.414 44.151", "Si -1.120 2.636 39.766", "Si -4.209 1.508 40.835", "Si -3.071 6.615 39.616", "Pt -5.402 6.187 41.960", "Pt -2.465 2.894 41.767", "Pt -1.794 5.286 43.225", "Pt -4.744 1.992 43.224", "Si -1.166 1.037 42.656", "Si -4.046 6.067 43.831", "Si -5.948 3.829 42.050", "Si -3.396 5.026 41.256", "Si -3.063 3.431 44.222", "Pt -11.269 4.263 44.794", "Pt -8.371 0.816 44.689", "Pt -7.682 3.211 46.253", "Pt -10.643 6.728 46.159", "Si -7.032 5.801 45.658", "Si -9.967 4.086 46.799", "Si -0.149 1.736 45.168", "Pt -11.276 2.276 47.815", "Pt -8.360 5.680 47.670", "Pt -7.685 1.233 49.264", "Pt -10.636 4.784 49.215", "Si -7.030 3.866 48.683", "Si -9.967 2.115 49.816", "Si -0.172 6.558 48.223", "Si -9.010 1.411 47.203", "Pt -11.291 0.332 50.844", "Pt -8.352 3.684 50.695", "Pt -7.730 6.077 52.188", "Pt -10.652 2.763 52.192", "Si -7.047 1.885 51.740", "Si -10.029 0.139 52.975", "Si -0.156 4.617 51.314", "Si -9.047 6.271 50.213", "Pt -11.305 5.133 53.736", "Pt -8.362 1.652 53.694", "Pt -7.699 4.046 55.206", "Pt -10.642 0.730 55.248", "Si -7.050 6.643 54.684", "Si -0.183 2.535 54.258", "Si -9.011 4.249 53.172", "Pt -5.341 4.246 44.869", "Pt -2.455 0.828 44.745", "Pt -1.754 3.204 46.261", "Pt -4.776 6.761 46.188", "Si -1.121 5.805 45.680", "Si -4.046 4.065 46.846", "Si -6.092 1.744 45.211", "Pt -5.399 2.281 47.840", "Pt -2.479 5.690 47.683", "Pt -1.791 1.236 49.259", "Pt -4.753 4.781 49.226", "Si -1.130 3.872 48.686", "Si -4.075 2.110 49.824", "Si -6.069 6.551 48.244", "Si -3.111 1.421 47.214", "Pt -5.403 0.330 50.841", "Pt -2.461 3.677 50.696", "Pt -1.847 6.074 52.189", "Pt -4.768 2.763 52.193", "Si -1.158 1.883 51.746", "Si -4.141 0.138 52.975", "Si -6.047 4.613 51.316", "Si -3.152 6.272 50.211", "Pt -5.419 5.133 53.736", "Pt -2.477 1.652 53.694", "Pt -1.814 4.046 55.206", "Pt -4.756 0.730 55.248", "Si -1.165 6.643 54.684", "Si -6.068 2.535 54.258", "Si -3.125 4.249 53.172"]}, "notes_on_the_results": {"warnings": ["In r²SCAN the Fermi level of the clean and doped cells lies at or past a band edge of Si₀.₅Ge₀.₅. Carriers then limit the shift, which depends on the method's gap and the slab's thickness.", "In HSE06 the Fermi level of the clean and doped cells lies at or past a band edge of Si₀.₅Ge₀.₅. Carriers then limit the shift, which depends on the method's gap and the slab's thickness."]}, "run_times": ["r²SCAN relaxation in our DFT code, 31 runs (212 to 213 atoms): 364 to 888 s each on 16 vCPUs (AMD EPYC, Intel Xeon).", "search of the dopant's sites with the learned potential PET-MAD (212 atoms): 849 s on 16 vCPUs (Intel Xeon).", "r²SCAN single point in our DFT code, 20 runs (2 to 213 atoms): 5 to 540 s each on 16 vCPUs (AMD EPYC, Intel Xeon).", "r²SCAN single point in our DFT code, 14 runs (212 to 213 atoms): 341 to 641 s each on 32 vCPUs (AMD EPYC).", "run in our DFT code that needed a larger machine (212 atoms): 574 s on 16 vCPUs (AMD EPYC).", "HSE06 single point in our DFT code, 7 runs (212 to 213 atoms): 288 to 755 s each on 60 vCPUs (AMD EPYC, Intel Xeon).", "HSE06 single point in our DFT code, 7 runs (212 to 213 atoms): 141 to 228 s each on 32 vCPUs (AMD EPYC).", "HSE06 single point in our DFT code (2 atoms): 6 s on 16 vCPUs (AMD EPYC).", "r²SCAN relaxation in our DFT code, 2 runs (424 atoms): 527 to 1,316 s each on 32 vCPUs (AMD EPYC).", "run in our DFT code that needed a larger machine, 3 runs (424 atoms): 894 to 1,299 s each on 32 vCPUs (AMD EPYC).", "r²SCAN relaxation in our DFT code, 3 runs (424 atoms): 662 to 1,155 s each on 60 vCPUs (Intel Xeon).", "r²SCAN single point in our DFT code, 5 runs (424 atoms): 284 to 1,207 s each on 60 vCPUs (AMD EPYC, Intel Xeon).", "r²SCAN band edges of a bulk crystal in our DFT code, 2 runs (4 atoms): 8 to 9 s each on 16 vCPUs (AMD EPYC).", "HSE06 band edges of a bulk crystal in our DFT code (4 atoms): 20 s on 16 vCPUs (AMD EPYC)."]}